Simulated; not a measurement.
{"step": "CHCHCC* → C2H2* + C2*", "face": "Ni₂Al₃(10-11)", "about": "Part of a network of reactions for the thermal atomic layer deposition of Ni2Al3 on itself. The slab was cut from the crystal at rev-vdW-DF2's lattice (a = 4.023, c = 4.895 Å), and is 8.5 Å thick, with its lowest 56% of atoms held and Al outermost. In rev-vdW-DF2 it had the lowest surface energy of 27 endings of 9 low-index faces that aren't polar, each in its smallest cell, at chemical potentials midway between those of the film's equilibria with its two neighbouring solids. In rev-vdW-DF2's tests of this slab with Cl, CO and an adatom, a finer k-mesh than the energies' moved an energy of adsorption by up to 0.01 eV (0.9%), a wider cell (where the site was the same) by 0.01 eV (0.9%), and more held layers by 0.04 eV (2.9%), where the percentages are of those energies' mean size.", "method": "Plane-wave PAW DFT in our DFT code. rev-vdW-DF2 made the structures and vibrations, from starts that learned potentials proposed, and r²SCAN+rVV10, optB88-vdW and RPBE are single points on those structures. optB88-vdW is close kin to rev-vdW-DF2, so their agreement shows little, and RPBE has no dispersion, so it binds large fragments too weakly. A star marks what is adsorbed. Each fragment is alone in its cell on a clean face, where a film that grows is crowded and rough. Energies are electronic, with no zero-point energy unless they say so. The slab is Al60Ni30, with its lowest 50 atoms held, in a cell of 1.21 nm² by 25 Å, with a dipole correction. Its k-mesh is 2×2 shifted for structures and 3×3 for energies, which are extrapolated from a Gaussian smearing of 0.2 eV. Each energy had a search for lower electronic states. rev-vdW-DF2's also tested for a magnet, and the other methods have spin only where it found one. Wavenumbers are with the slab held still, so by the reduced mass the stretch of a bond to one of its atoms is too low, by up to about half where that atom is much the lighter. Reactants and products are each at their lowest found, and apart, from runs that aren't among those timed here. Atoms count as bonded within 1.22 times the sum of their covalent radii plus 0.1 Å, and hollows of different stacking aren't told apart.", "search": "The learned potential PET-MAD began 18 scans and 40 guesses with the bonds half made, and refined the lowest, which it also tried at 24 other places. Another learned potential climbed from 32 copies of the lowest tops. DFT tried 3 of the lowest paths, and a lower one may exist. Moves between sites and conformers are taken to be faster than the step. One calculator jumped between all these structures, which is the likely cause of any warning on its trajectory's energy.", "known_errors": ["Against 15 barriers of small molecules on Ru, Rh, Ir and NiAl, derived from measurements (three are those of functionals that match molecular beams, one of them RPBE), the mean absolute error was 0.41 eV (46% of the mean size) in rev-vdW-DF2, 0.50 (55%) in r²SCAN+rVV10, 0.35 (39%) in optB88-vdW and 0.16 (18%) in RPBE. On average rev-vdW-DF2 put the 7 from the gas 0.56 eV (77%) too low, the 5 splittings on the surface 0.29 eV (31%) too low and the 3 recombinations 0.28 eV (22%) too high. In rev-vdW-DF2, 29 differences between them of over 0.2 eV (0.87 on average) were 58% off, and 86% had the right sign. So rev-vdW-DF2 missed our pass mark (0.2 eV and 25%, with differences under 50% off and 85% right in sign). RPBE met it. Trends between faces are barely tested. No measured case had a halogen, a precursor or a large ligand, or was on Mo or a silicide.", "A random 162 steps were searched again on PET-MAD alone, about three times as hard and from another seed. In rev-vdW-DF2 its top was over 0.1 eV lower (about 14% of a typical barrier) in 24, and that much higher in 11. Only 10 of the lower ones were converged saddles that lead to the products, and those were at most 0.5 eV lower.", "As a test of the program alone, VASP made r²SCAN+rVV10 single points on the same structures for 1099 steps of smaller fragments without spin. Its barriers differed from our DFT code's by a mean 0.004 eV (0.6% of their mean size), and by at most 0.03."], "outcome": "The top is a saddle that was converged on DFT's forces, with a negative curvature along its mode. DFT relaxations from its two sides gave the structures before and after it. Those could stop at 0.05 eV/Å, so either may be a shelf and no true minimum.", "top_above_the_reactants_eV": {"rev-vdW-DF2": 1.27, "r²SCAN+rVV10": 1.28, "optB88-vdW": 1.19, "RPBE": 1.28, "range": "0.09 eV, 7% of their mean size (0.09 eV without RPBE)"}, "reaction_energy_eV": {"rev-vdW-DF2": 0.3, "r²SCAN+rVV10": 0.31, "optB88-vdW": 0.14, "RPBE": 0.45, "range": "0.31 eV, 103% of their mean size (0.17 eV without RPBE)", "signs": "agree"}, "rates": {"about": "By transition-state theory, at kT/h over the highest in free energy of the top and the two sides, with no tunnelling, diffusion or count of equivalent paths. Where two fragments meet, a constant is per site, and is to be multiplied by both coverages. The adsorbate's atoms vibrate harmonically on a rigid slab, with imaginary modes and those under 50 cm⁻¹ raised to that, which understates the entropy of what is loosely bound.", "°C": [200, 300, 400], "forward": {"rev-vdW-DF2_zero_point_change_to_the_top_eV": -0.06, "rev-vdW-DF2_prefactor_over_the_top_at_300_°C_per_s": "1.6e+13", "log10_rate_constant_per_s": {"rev-vdW-DF2": [0.2, 2.6, 4.2], "r²SCAN+rVV10": [0.2, 2.5, 4.2], "optB88-vdW": [1.1, 3.3, 4.8], "RPBE": [0.1, 2.5, 4.1], "range": [1.0, 0.8, 0.7], "range_without_RPBE": [0.9, 0.8, 0.6]}}, "backward": {"rev-vdW-DF2_zero_point_change_to_the_top_eV": 0.0, "rev-vdW-DF2_prefactor_over_the_top_at_300_°C_per_s": "8.1e+12", "log10_rate_constant_per_s": {"rev-vdW-DF2": [2.5, 4.4, 5.7], "r²SCAN+rVV10": [2.5, 4.4, 5.7], "optB88-vdW": [1.7, 3.7, 5.1], "RPBE": [4.0, 5.6, 6.7], "range": [2.3, 1.9, 1.6], "range_without_RPBE": [0.8, 0.7, 0.6]}}}, "in_rev-vdW-DF2": {"apart": {"CHCHCC*": "C to 3 Al; C to 2 Al (×2); C to 1 Al", "C2H2*": "C to 2 Al (×2)", "C2*": "C to 2 Al (×2)"}, "along_the_path": {"before": {"eV_against_the_top_on_the_structures_mesh": -1.24, "parting_C2–C3_Å": 1.41, "bonded": "C to 3 Al; C to 2 Al (×2); C to 1 Al"}, "top": {"eV_against_the_top_on_the_structures_mesh": 0.0, "parting_C2–C3_Å": 2.15, "bonded": "C to 3 Al; C to 2 Al (×2); C to 1 Al"}, "after": {"eV_against_the_top_on_the_structures_mesh": -0.49, "parting_C2–C3_Å": 3.05, "bonded": "C to 3 Al (×2); C to 2 Al (×2)"}}, "at_the_top": {"bonds_to_the_slab_Å": {"C1–Al(s)": [1.99, 2.1, 2.34], "C2–Al(s)": [2.01, 2.21], "C3–Al(s)": [2.04], "C5–Al(s)": [2.1, 2.11]}, "own_bonds_Å": {"C1–C2": 1.31, "C3–H4": 1.1, "C3–C5": 1.42, "C5–H6": 1.1}, "bader_charge_e": -3.75, "bader_charges_e": {"C1": -1.33, "C2": -0.8, "C3": -0.62, "H4": 0.03, "C5": -1.04, "H6": 0.01}, "work_function_eV": {"clean": 3.87, "with_it": 4.0}, "largest_move_of_a_slab_atom_Å": 0.45, "wavenumbers_cm-1": "371i 186 246 333 349 373 395 423 498 533 669 891 1017 1150 1189 1517 2936 2960", "structure_Å": "C1 0.00 0.00 1.10; C2 -1.25 0.34 1.28; C3 -2.58 -1.27 1.82; H4 -2.17 -1.58 2.80; C5 -3.97 -0.98 1.76; H6 -4.52 -1.03 2.71; Al(s) 1.39 -1.00 0.09; Al(s) 0.54 1.66 -0.06; Al(s) -1.48 -1.54 0.13; Al(s) -2.41 1.28 -0.06; Al(s) -4.21 -2.34 0.16; Al(s) -4.79 0.24 0.25"}}, "run_times": ["a search for a fragment's poses with the learned potential PET-MAD (96 atoms): 594 s on 16 vCPUs (Intel Xeon).", "a search for a step's saddles with the learned potential PET-MAD (96 atoms): 384 s on 16 vCPUs (AMD EPYC).", "rev-vdW-DF2 search for a saddle and its ends in our DFT code, with the learned potential PET-MAD choosing the steps (96 atoms): 1,149 s on 16 vCPUs (Intel Xeon).", "rev-vdW-DF2 relaxation of a slab in our DFT code (90 atoms): 31 s on 16 vCPUs (AMD EPYC).", "rev-vdW-DF2 single point on a slab in our DFT code, with a search for lower electronic states, 3 runs (90 to 96 atoms): 43 to 923 s each on 16 vCPUs (Intel Xeon).", "r²SCAN+rVV10 single point on a slab in our DFT code, with a search for lower electronic states, 2 runs (90 to 96 atoms): 124 to 135 s each on 16 vCPUs (AMD EPYC).", "optB88-vdW single point on a slab in our DFT code, with a search for lower electronic states, 2 runs (90 to 96 atoms): 32 to 41 s each on 16 vCPUs (AMD EPYC).", "RPBE single point on a slab in our DFT code, with a search for lower electronic states, 2 runs (90 to 96 atoms): 41 to 42 s each on 16 vCPUs (AMD EPYC, Intel Xeon).", "searches for saddles and their ends with a learned potential, and not DFT (96 atoms): 20 s on one shared H100.", "rev-vdW-DF2 force constants of an adsorbate by finite differences in our DFT code (96 atoms): 1,451 s on 16 vCPUs (Intel Xeon)."]}